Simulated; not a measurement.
{"material": "amorphous Zn₆₁In₃₃W₆ oxide", "nominal_atomic_percent": {"In": 14.44, "O": 56.24, "W": 2.63, "Zn": 26.7}, "how_its_cells_were_made": "The learned potential PET-MAD-S 1.6 cooled 6 melts of about 102 atoms (starting temperature 2700 to 3100 K) at 59 to 68 K/ps, with its pressure corrected to DFT's, to 45% of their starting temperature, and then to 300 K in a few ps. VASP, in r²SCAN+rVV10 without spin, then relaxed each glass's atoms and volume at 0 K. Springs kept the hot anions from pairing. So fast a quench leaves more disorder than a real glass has, and the composition may really crystallise or unmix.", "cells": 6, "density": {"method": "The volume that VASP's r²SCAN+rVV10 gave after the learned potential's quench.", "known_error": "It was 4% from the measured density (root mean square) in 45 oxide glasses and dense films.", "g_per_cm3": 6.24}, "thermal_conductivity": {"method": "Calculated by the harmonic theory of Allen and Feldman, in r²SCAN+rVV10 without spin, by our plane-wave PAW DFT code. That relaxed each cell's atoms again at its volume, to 0.003 eV/Å, and found its force constants by perturbation theory, at 500 eV and Γ. They were interpolated to 4×4×4 wavevectors, with the long-ranged forces of the Born charges. A mode's diffusivity sums its couplings to the others by the heat flux, and we gave that sum's delta function a Gaussian's standard deviation of 0.91 to 0.95 meV, which is four spacings of the lower half of the modes. The modes have Bose–Einstein statistics, and the structure is frozen at every temperature. Anharmonicity, the long free paths of sound waves, any electrons' heat and a film's interfaces are left out.", "known_error": "It usually reads low, and it failed its check on films. For about 55 bulk oxide glasses at room temperature, it gave a median 0.8 of the measured value, and 0.65 to 1.1 for eight in ten. About a quarter of those were measured as diffusivities, which we multiplied by our own heat capacities. For 19 oxide and nitride films the median was 0.8 too, but that range was 0.5 to 1.6, and it predicted the changes between one laboratory's films no better than assuming none. In–Zn and In–Ga–Zn oxides read 0.45 to 0.75, and no oxide of Hf or Zr could be checked. Other temperatures are nearly unchecked, and the cold values can be much lower still, as Si₃N₄'s was at 100 K.", "numerical_tests": "In tests on three to fourteen oxide cells each, other k-points, a higher cutoff or HSE06 moved the value at 300 K by under 2%. Twice the atoms moved Al₂O₃'s by 2%, and SiO₂'s by −1 ± 8%. VASP's force constants, with our own sum, agreed within 3% in two cells.", "at_300_k_w_per_m_k": 0.743, "its_standard_error_over_the_cells": 0.01, "by_cell_at_300_k_w_per_m_k": {"1": 0.714, "2": 0.772, "3": 0.719, "4": 0.743, "5": 0.731, "6": 0.778}, "thermal_diffusivity_at_300_k_mm2_per_s": 0.286, "by_temperature_w_per_m_k": {"100 K": 0.439, "150 K": 0.564, "200 K": 0.648, "250 K": 0.704, "300 K": 0.743, "400 K": 0.789, "500 K": 0.814, "600 K": 0.828}}, "minimum_thermal_conductivity": {"method": "Cahill and Pohl's formula, for comparison, with the speeds of sound from Voigt's averages of VASP's r²SCAN+rVV10 elastic constants. For those a learned potential proposed how the ions follow a strain.", "known_error": "For about 75 oxides and nitrides, the value at 300 K was a median 1.0 times the measured one, and 0.7 to 1.6 for eight in ten. Such cells' Young's moduli average about a fifth under the measured ones, so the speeds are probably a tenth low.", "longitudinal_and_transverse_speeds_km_per_s": [4.86, 2.38], "at_300_k_w_per_m_k": 0.89, "at_high_temperature_w_per_m_k": 0.98}, "thermodynamics": {"method": "Our harmonic sums over the same r²SCAN+rVV10 modes of our DFT code, at constant volume.", "known_error": "They weren't checked against measurements. They leave out anharmonicity, expansion, the glass transition and the configurational entropy.", "heat_capacity_j_per_g_k": {"100 K": 0.197, "150 K": 0.279, "200 K": 0.34, "250 K": 0.384, "300 K": 0.415, "400 K": 0.454, "500 K": 0.476, "600 K": 0.488}, "vibrational_entropy_at_300_k_j_per_k_and_mole_of_atoms": 23.1, "zero_point_energy_mev_per_atom": 59.7}, "vibrations": {"method": "Our sums over the same harmonic r²SCAN+rVV10 modes and Allen–Feldman diffusivities of our DFT code, with the cells pooled. A participation ratio is 1 where all atoms share a mode's energy equally.", "known_error": "They weren't checked against measurements. In four cells of various glasses, VASP's wavenumbers agreed within about 5 cm⁻¹ (root mean square). So small a cell describes the lowest band poorly, and overstates a localised mode's participation ratio.", "columns": ["per cent of the modes", "their mean diffusivity in mm²/s", "per cent of the conductivity at 300 K", "their mean participation ratio at Γ", "per cent of the infrared intensity at Γ, by the Born charges of every cell"], "by_wavenumber_per_cm": {"0 to 50": [2.2, 0.729, 7.1, 0.21, 0.3], "50 to 100": [11.0, 0.409, 19.6, 0.3, 1.2], "100 to 150": [13.7, 0.364, 21.1, 0.34, 2.3], "150 to 200": [9.5, 0.338, 13.4, 0.37, 3.4], "200 to 250": [8.6, 0.259, 8.9, 0.37, 4.3], "250 to 300": [6.7, 0.161, 4.1, 0.3, 7.3], "300 to 350": [6.3, 0.164, 3.7, 0.25, 13.2], "350 to 400": [6.5, 0.218, 4.8, 0.25, 16.0], "400 to 450": [6.4, 0.23, 4.6, 0.24, 13.5], "450 to 500": [6.6, 0.234, 4.5, 0.24, 11.9], "500 to 550": [6.3, 0.211, 3.5, 0.22, 8.4], "550 to 600": [6.1, 0.186, 2.8, 0.2, 5.3], "600 to 650": [4.5, 0.131, 1.3, 0.12, 2.9], "650 to 700": [2.6, 0.081, 0.4, 0.08, 2.9], "700 to 750": [1.1, 0.089, 0.2, 0.05, 3.1], "750 to 800": [0.5, 0.066, 0.1, 0.05, 0.9], "800 to 850": [0.6, 0.052, 0.0, 0.04, 1.6], "850 to 900": [0.3, 0.021, 0.0, 0.03, 0.8], "900 to 950": [0.3, 0.006, 0.0, 0.02, 0.6], "950 to 1000": [0.1, 0.005, 0.0, 0.03, 0.1]}}, "dielectric_response": {"method": "Perturbation theory in r²SCAN+rVV10 by our DFT code, on a shifted 2×2×2 mesh, with the ions' part from the harmonic modes at Γ. One soft mode can dominate that part in a cell, so these are medians over every cell.", "known_error": "These weren't themselves checked against measurements. In 356 oxide cells both constants were a median 2% above those of a method in VASP, whose static constant erred by about 25% against measured oxides. That one was 1.6 to 1.8 times too high for five of nine films with much La or Zr, and only 0.4 to 0.6 of the four highest measured constants, those of Nb₂O₅, SrTa₂O₆, LaLuO₃ and a bismuth borate.", "electronic_dielectric_constant": 4.37, "static_dielectric_constant": 15.4, "mean_born_charges_e": {"In": 3.23, "O": -2.12, "W": 6.16, "Zn": 2.13}}, "run_times": ["r²SCAN+rVV10 relaxation, perturbation theory with a field and Allen–Feldman sums in our DFT code, 6 runs (101 to 104 atoms): 638 to 756 s each on 16 vCPUs (AMD EPYC)."]}